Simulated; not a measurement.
{"formula": "MgZnV2O6", "space_group": "Cm", "property": "band gap and magnetic moments under pressure", "method": {"name": "r²SCAN+U (U = 1 eV on V), from cells of slightly less and more volume with the shape and atoms relaxed, at 0 K", "program": "dft", "known_error": "In our tests of r²SCAN on nine mostly stiff crystals without moments, the gap's dE/d ln V was on average 1.0 eV from the measured one and its dE/dP 7 meV per GPa, though a soft crystal's error per GPa can be many times that, and those tests say nothing of a magnet's slopes."}, "notes": ["The remaining notes are on the crystal's structure and ground state.", "r²SCAN+U can choose the wrong magnetic order, or give one to a crystal that really has none.", "A U can give moments to a compound with one d electron that really has none, as it does the metal SrVO₃, and VO₂, whose ions really pair."], "caution": "Some of these results are doubtful; see the notes after them.", "structure": {"cell": {"a": 10.297, "b": 3.754, "c": 6.924, "beta": 101.51}, "sites": [["Mg", "2a", 0, 0, 0], ["Zn", "2a", 0.2764, 0, 0.7644], ["V", "2a", 0.347, 0, 0.2257], ["V", "2a", 0.9417, 0, 0.5611], ["O", "2a", 0.0836, 0, 0.7353], ["O", "2a", 0.1847, 0, 0.1549], ["O", "2a", 0.4026, 0, 0.5068], ["O", "2a", 0.4297, 0, 0.0056], ["O", "2a", 0.8165, 0, 0.7155], ["O", "2a", 0.9097, 0, 0.2721]], "relaxed_in": "r²SCAN+U (U = 1 eV on V)", "starting_structure": "a calculated one from the Materials Project"}, "values": {"gap_slope_with_pressure_meV_per_GPa": -7.1, "gap_slope_with_log_volume_eV": 0.66, "least_direct_gap_slope_with_log_volume_eV": 0.18, "log_moment_slope_with_log_volume": 0.17, "hydrostatic_bulk_modulus_GPa": 92.4}, "ground_state": {"method": "r²SCAN+U", "program": "dft", "energy_above_hull_meV_per_atom": 59, "band_gap_eV": 1.54, "magnetic_order": "ferromagnetic", "kind_of_order_is_decided_in_this_method": false}, "notes_on_the_results": {"notes": ["With 2% less and more volume (steps of 0.02 in ln V), and the shape and atoms relaxed, in the same magnetic order, the pressure changes by +1.93 and −1.76 GPa, which is a bulk modulus of 92.4 GPa. Each 1% of volume changes a by 0.50%, b by −0.05% and c by 0.69%, and the angles too.", "The r²SCAN+U gap changes by −11 meV when squeezed and by +15 meV when stretched, so dE/d ln V is 0.66 eV and dE/dP is −7.1 meV per GPa.", "The least direct gap changes by −4 meV when squeezed and by +4 meV when stretched, so its dE/d ln V is 0.18 eV and its dE/dP is −1.9 meV per GPa.", "The integral of the spin density's size, which is 0.25 μB per atom, changes by −0.33% when squeezed and by +0.35% when stretched, so d ln m/d ln V is 0.17. The net moment doesn't change.", "A slope of under 1 eV in the volume is within the method's error, so even its sign is unsure.", "The remaining notes are on the crystal's structure and ground state.", "Learned potentials relaxed some other structures of this formula and put them higher, and DFT didn't calculate them, so one may still be lower.", "The magnetic order is undecided, since the lowest states are too close to rank with confidence."]}, "run_times": {"this_property": ["r²SCAN+U relaxation in a fixed cell, 7 runs (10 atoms, 300 k-points, spin-polarised): from 28 s (3 steps) to 61 s (7 steps) on 16 vCPUs (AMD EPYC), summing to 5.3 min.", "r²SCAN+U single point with band energies, 3 runs (10 atoms, 300 k-points, bands at 83 k-points, spin-polarised): 17 to 22 s each on 16 vCPUs (AMD EPYC), summing to 57 s.", "Together these used 1.7 vCPU-hours."]}}